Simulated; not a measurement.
{"formula": "CsTl2Cu2F7", "space_group": "I4/mmm", "property": "Bader charges", "method": {"name": "r²SCAN+U (U = 3 eV on Cu), with Bader's analysis of the density", "program": "our DFT code", "known_error": "In our tests on over 100 crystals, our DFT code's and VASP's mean charges of an element differed by 0.01 e in the median, and by about 0.3 e at most, in perchlorates, where our DFT code's match a calculation with all the electrons."}, "notes": ["A Bader charge is not an oxidation state: in a salt it's usually smaller, and in an alloy it also counts how the atoms share the space.", "Our own script averages the atoms' charges, and gives any maximum of the density on a bond between two like atoms of a non-metal or metalloid to those atoms.", "The values leave out spin–orbit coupling.", "The remaining notes are on the crystal's structure and ground state.", "In our tests on five chlorides and bromides, the gap in r²SCAN with a U was up to 1.5 eV too narrow. We have tested no fluoride, whose gap may be several eV too narrow.", "r²SCAN+U can choose the wrong magnetic order, or give one to a crystal that really has none.", "Where Cu is beyond divalent, the gap and the moments can be false: r²SCAN with a U gave both to LaCuO₃, whose films are paramagnetic metals (Wang et al., arXiv:2504.07369, 2025)."], "structure": {"cell": {"a": 4.252, "c": 21.452}, "sites": [["Cs", "2a", 0, 0, 0], ["Tl", "4e", 0, 0, 0.183], ["Cu", "4e", 0, 0, 0.4068], ["F", "2b", 0, 0, 0.5], ["F", "4e", 0, 0, 0.32], ["F", "8g", 0, 0.5, 0.0965]], "relaxed_in": "r²SCAN+U (U = 3 eV on Cu)", "starting_structure": "a calculated one from the Alexandria database"}, "values": {"mean_charges_e": {"Cs": 0.91, "Tl": 0.87, "Cu": 1.43, "F": -0.79}, "mean_basin_volumes_Å3": {"Cs": 26.9, "Tl": 28.9, "Cu": 8.9, "F": 13.1}}, "ground_state": {"method": "r²SCAN+U", "program": "our DFT code", "energy_above_hull_meV_per_atom": 36, "magnetic_order": "antiferromagnetic"}, "run_times": {"this_property": ["Our DFT code, r²SCAN+U single point with Bader charges (24 atoms, 100 k-points, spin-polarised): 53 s on 16 vCPUs (Intel Xeon)."]}}